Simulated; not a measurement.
{"formula": "Nb14WAl", "space_group": "P4/mmm", "property": "relaxed structure and formation energy", "method": {"name": "r²SCAN", "program": "dft", "known_error": "On alloys and other crystals with few anions or none in our tests, it missed measured formation enthalpies by 0.05 eV per atom and volumes by 1.5% on average. Its competing phases and elements may have used any of our builds. Put on one zero, their energies agreed within 0.13 meV per atom in nine of ten, but about one magnetic run in fifty ended in another state."}, "notes": ["A learned potential took the relaxation's first steps, and DFT finished it. No distortion of lower symmetry was looked for, except any that an order of spins or orbitals brings, so the crystal may be unstable against one.", "The values with spin–orbit coupling rest on a further run, with no atom moved. All the others leave it out.", "The hull is built from a list of measured and predicted phases of these elements, in the same method. Most of those were relaxed by a learned potential and then loosely by DFT, which in a few left the potential's cell as it was.", "In our tests the cohesive energies of 22 transition metals missed by 0.4 eV per atom on average, and a compound carries its elements' errors in proportion.", "The states at the Fermi level are averaged over about 0.1 eV.", "A label such as Nb1 counts that element's sites, in the structure's order.", "The formation energy is relative to bcc Nb, bcc W and fcc Al.", "Our list of phases has no other structure of this formula, so none was compared."], "values": {"formation_energy_eV_per_atom": -0.042, "energy_above_hull_meV_per_atom": 31, "cohesive_energy_eV_per_atom": 6.39, "band_gap_eV": 0.0, "states_at_fermi_level_per_eV_per_atom": 1.1, "unenhanced_sommerfeld_coefficient_mJ_per_K2_per_mol_of_atoms": 2.6, "density_g_per_cm3": 8.84, "volume_Å3_per_atom": 17.75, "magnetic_order": "none", "formation_energy_with_spin_orbit_eV_per_atom": -0.04, "band_gap_with_spin_orbit_eV": 0.0, "states_at_fermi_level_with_spin_orbit_per_eV_per_atom": 1.11, "dimensions_of_bonding": 3, "is_polar": false, "nearest_neighbours_Å": {"Nb–W": 2.81, "Nb–Nb": 2.82, "Nb–Al": 2.87}, "neighbours": {"Nb1": "12 Nb (8 at 2.82 and 4 at 3.28 Å) and 2 W at 3.29 Å", "Nb2": "12 Nb (8 at 2.88 and 4 at 3.28 Å) and 2 Al at 3.29 Å", "Nb3": "10 Nb (8 at 2.84 and 2 at 3.29 Å), 2 W at 3.28 Å and 2 Al at 3.28 Å", "Nb4": "14 Nb (8 at 2.85, 4 at 3.28 and 2 at 3.29 Å)", "Nb5": "1 W at 2.81 Å, 12 Nb (6 at 2.82 to 2.88 and 6 at 3.23 to 3.34 Å) and 1 Al at 2.87 Å", "W": "14 Nb (8 at 2.81, 4 at 3.28 and 2 at 3.29 Å)", "Al": "14 Nb (8 at 2.87, 4 at 3.28 and 2 at 3.29 Å)"}, "lowest_mixture_of_other_formulas": [{"formula": "Nb", "share_of_atoms": 0.688}, {"formula": "Nb2Al", "space_group": "P4_2/mnm", "share_of_atoms": 0.188, "formation_energy_eV_per_atom": -0.349, "structure_is_from": "the Materials Project"}, {"formula": "NbW", "space_group": "Fd-3m", "share_of_atoms": 0.125, "formation_energy_eV_per_atom": -0.058, "structure_is_from": "OQMD"}], "energy_above_that_mixture_meV_per_atom": 31}, "structure": {"cell": {"a": 6.568, "c": 6.584}, "sites": [["Nb", "1a", 0, 0, 0], ["Nb", "1c", 0.5, 0.5, 0], ["Nb", "2e", 0, 0.5, 0.5], ["Nb", "2f", 0, 0.5, 0], ["Nb", "8r", 0.2459, 0.2459, 0.2513], ["W", "1b", 0, 0, 0.5], ["Al", "1d", 0.5, 0.5, 0.5]], "relaxed_in": "r²SCAN", "before_relaxation": {"source": "a calculated one from the Alexandria database", "space_group": "P4/mmm", "cell": {"a": 6.589, "c": 6.625}, "sites": [["Nb", "1a", 0, 0, 0], ["Nb", "1c", 0.5, 0.5, 0], ["Nb", "2e", 0, 0.5, 0.5], ["Nb", "2f", 0, 0.5, 0], ["Nb", "8r", 0.2463, 0.2463, 0.2513], ["W", "1b", 0, 0, 0.5], ["Al", "1d", 0.5, 0.5, 0.5]]}}, "notes_on_the_results": {"notes": ["No lower state came from starting with parallel or opposed spins."]}, "run_times": {"relaxation_and_ground_state": ["The learned potential PET-MAD, first guess at the structure, which DFT may not use (16 atoms): 16 s on 4 vCPUs (AMD EPYC).", "r²SCAN single point, 13 runs (16 atoms): from 19 s (108 k-points, light settings) to 63 s (108 k-points, spin-polarised, light settings) on 4 vCPUs (Intel Xeon), summing to 9.0 min.", "r²SCAN single point (16 atoms, 686 k-points): 11 s on 16 vCPUs (AMD EPYC).", "r²SCAN relaxation, 2 runs (16 atoms, 4 steps): 12 s (128 k-points) and 22 s (686 k-points) on 16 vCPUs.", "r²SCAN single point with band energies (16 atoms, 150 k-points, bands at 98 k-points): 9 s on 16 vCPUs (AMD EPYC).", "r²SCAN single point with density of states (16 atoms, 5×5×5 k-mesh, 10×10×10 k-mesh for the density of states): 9 s on 16 vCPUs (AMD EPYC).", "r²SCAN+SOC single point with density of states (16 atoms, 5×5×5 k-mesh, 10×10×10 k-mesh for the density of states): 29 s on 16 vCPUs (AMD EPYC).", "Together these used 62 vCPU-minutes."]}}